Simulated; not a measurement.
{"formula": "BaAsSe2", "space_group": "C2", "property": "electric field gradients and quadrupole couplings", "method": {"name": "r²SCAN+rVV10", "program": "dft", "known_error": "In our tests on 74 crystals, 83 quadrupole couplings of various elements lay typically 10% from the measured ones, and within 25% four times in five, though small ones can be far off."}, "notes": ["The gradients are for atoms at rest. Vzz is the tensor's principal value of largest size. A coupling is the size of eQVzz/h, for the isotope's tabulated quadrupole moment Q (Stone, IAEA, INDC(NDS)-0833, 2021). A site's number counts its element's sites in the structure's order.", "The remaining notes are on the crystal's structure and ground state.", "The gap in r²SCAN+rVV10 is typically 20 to 30% too narrow, by our tests."], "caution": "Some of these results are doubtful; see the notes after them.", "structure": {"cell": {"a": 12.463, "b": 6.481, "c": 6.125, "beta": 91.24}, "sites": [["Ba", "4c", 0.1818, 0, 0.2499], ["As", "4c", 0.0172, 0.5357, 0.6987], ["Se", "4c", 0.0799, 0.879, 0.7483], ["Se", "4c", 0.1743, 0.5029, 0.2437]], "relaxed_in": "r²SCAN+rVV10", "starting_structure": "a calculated one from the Alexandria database"}, "values": {"sites": {"Ba": {"Vzz_1e21_V_per_m2": 6.2, "asymmetry": 0.9, "isotope": "137Ba", "quadrupole_coupling_size_MHz": 35.4, "highest_NQR_line_MHz": 19.9}, "As": {"Vzz_1e21_V_per_m2": -18.5, "asymmetry": 0.45, "Vzz_axis": "at 73° to its shortest bond (to Se)", "isotope": "75As", "quadrupole_coupling_size_MHz": 139, "highest_NQR_line_MHz": 71.7}, "Se1": {"Vzz_1e21_V_per_m2": 41.4, "asymmetry": 0.26}, "Se2": {"Vzz_1e21_V_per_m2": 40.2, "asymmetry": 0.04}}}, "ground_state": {"method": "r²SCAN+rVV10", "program": "dft", "energy_above_hull_meV_per_atom": 77, "magnetic_order": "none"}, "notes_on_the_results": {"notes": ["By Löwdin's projections, As's p orbital along the axis of Vzz holds 1.23 electrons, and the two across it 0.92 each on average. These counts move charge from anions to cations, so they compare only between sites with like neighbours, and to about 0.03 electron. In our tests such counts followed large changes of a gradient, but not always those of about 10%.", "Where the asymmetry is near 1, Vzz's sign and axis say little."]}, "run_times": {"this_property": ["r²SCAN+rVV10 single point with electric field gradients (8 atoms, 144 k-points): 36 s on 4 vCPUs (AMD EPYC).", "r²SCAN+rVV10 single point (8 atoms, 144 k-points): 37 s on 4 vCPUs (AMD EPYC).", "Together these used 4.9 vCPU-minutes."]}}